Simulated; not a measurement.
{"formula": "MgTe", "space_group": "Fm-3m", "property": "Bader charges", "method": {"name": "r²SCAN+rVV10, with Bader's analysis of the density", "program": "our DFT code", "known_error": "In our tests on over 100 crystals, our DFT code's and VASP's mean charges of an element differed by 0.01 e in the median, and by about 0.3 e at most, in perchlorates, where our DFT code's match a calculation with all the electrons."}, "notes": ["A Bader charge is not an oxidation state: in a salt it's usually smaller, and in an alloy it also counts how the atoms share the space.", "Our own script averages the atoms' charges, and gives any maximum of the density on a bond between two like atoms of a non-metal or metalloid to those atoms.", "The values leave out spin–orbit coupling.", "The remaining notes are on the crystal's structure and ground state.", "Without spin–orbit coupling, a narrow gap in r²SCAN+rVV10 of a compound of Sb, Te, Hg or Tl can be too wide as well as too narrow.", "With spin–orbit coupling a gap in r²SCAN+rVV10 is usually too narrow, so it needn't be nearer the real one than the gap without."], "caution": "The crystal's structure or ground state is in some doubt; see the notes after the results.", "values": {"mean_charges_e": {"Mg": 1.65, "Te": -1.65}, "mean_basin_volumes_Å3": {"Mg": 6.8, "Te": 45.2}}, "structure": {"cell": {"a": 5.926}, "sites": [["Mg", "4a", 0, 0, 0], ["Te", "4b", 0.5, 0.5, 0.5]], "relaxed_in": "r²SCAN+rVV10", "starting_structure": "a calculated one from the Materials Project"}, "ground_state": {"method": "r²SCAN+rVV10", "program": "our DFT code", "energy_above_hull_meV_per_atom": 36, "magnetic_order": "none"}, "notes_on_the_results": {"notes": ["The remaining notes are on the crystal's structure and ground state.", "The crystal lies 36 meV per atom above another structure of this formula, a measured one (COD 1538744) in space group P6_3mc."]}, "run_times": {"this_property": ["Our DFT code, r²SCAN+rVV10 single point with Bader charges (2 atoms, 9×9×9 k-mesh): 5 s on 4 vCPUs (AMD EPYC)."]}}